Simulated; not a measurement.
{"material": "amorphous SiO₂/largely crystalline HfO₂ with an oxide layer of Tm, at 10.9×10¹⁴ cations/cm²", "family": "thinner and thicker dipole layers between amorphous silica and largely crystalline hafnia", "design": {"dopant": "Tm", "codopant": null, "share": 50, "cations": 12}, "added_cations_1e14_per_cm2": {"Tm": 10.88}, "method": "Learned potentials made this structure. NEP89 quenched the two films, and PET-MAD relaxed them, and then, with every mass set to 25 u, melted the middle of the stack at 5000 K, held it at 3200 K for 4.5 ps, cooled it to 1400 K in 9 ps and then to 100 K, and relaxed it. r²SCAN in our DFT code at 500 eV (PAW, Γ point, dipole correction) then relaxed it for up to 12 steps, towards 0.12 eV/Å. Atoms tagged 0 stayed where the potentials put them, and those tagged 2 moved as one body. The undoped stacks' and crystalline oxides' values were calculated beforehand in our DFT code, with the same PAW files. A threshold shift is the vacuum step of a blank, which is the same stack with a layer of HfO₂, less this stack's. The learned potential is poor for open 4f shells, so it melted Lu in place of Tm, and only the DFT relaxation tells the two apart. There Tm is trivalent, with its 4f electrons held in the core, so their levels are left out of the gap. The blank's layer has as many cations as this one. What HSE06 adds to the blank is taken from a blank with eight. No cell was tested for whether bonds still join the silica to the hafnia.", "check_against_measurements": "At this dose the method failed its check. With La, Al and Y, mean shifts from the blank were 0.37 V off, where predicting no shift gives 0.29, though the three came out in the measured order. From the stack with no layer, which wasn't the check's zero, they were 0.20 V off. The measured values were interpolated or scaled from other doses, and the other elements and quantities are unchecked at this one. No measured shift was compared for Tm.", "limits": "There is no silicon channel, gate metal or fixed charge, and the layer was put at the interface by hand. The potentials have no explicit long-range electrostatics. PET-MAD's energies favour large dipoles more than r²SCAN's do, so it probably exaggerates differences between layers. The slab's free faces can set its gap. The melt's height is fixed by an assumed volume for each oxide, which the added thickness mostly repeats.", "note": "This is one small glass. Its step scatters from glass to glass by 0.6 to 1.2 V, depending on the layer, so only the mean of many is a prediction. A state's shares are as our DFT code divides it among the atoms, and another division would give other shares.", "caution": "Some of these results are doubtful; see the notes after them.", "zero_of_the_shifts": "The blank only adds HfO₂ to HfO₂, which should shift nothing, yet its vacuum step lies 0.41 ± 0.05 V from that of the stack with no layer, for an unknown cause. So the zero of these shifts is unsure by about that much, and those from the blank were mostly more negative than the measured ones. This layer's mean shift is negative from the blank and positive from the stack with no layer, so the calculation doesn't show which way it moves a threshold.", "threshold_shift_of_all_cells_V": {"mean": -0.392, "standard_error": 0.08, "cells": 128, "mean_from_the_stack_with_no_layer": 0.018}, "r2SCAN": {"vacuum_step_hafnia_less_silica_eV": -1.829, "slab_gap_eV": 3.92, "highest_filled_state_shares": {"O": 0.96, "Si": 0.03, "Hf": 0.0, "Tm": 0.01}, "lowest_empty_state_shares": {"O": 0.42, "Si": 0.0, "Hf": 0.58, "Tm": 0.01}, "threshold_shift_V": -0.115, "largest_force_left_eV_per_angstrom": 0.362, "dopants": {"Tm": {"effective_coordination_number": 5.25, "oxygen_bond_angstrom": 2.199, "share_of_its_oxygens_on_Si": 0.55, "share_of_its_oxygens_on_Hf": 0.45}}, "Si_O_Si_bridges": 37, "oxygens_on_one_Si": 22, "O_O_bonds": 0}, "structure_from_the_learned_potentials": {"cell_angstrom": [10.5, 10.5, 30.0], "elements": "O O O O O Si Si O O O O O O O Si O O Si O O O Si Si Si Si O O Si O O O Si O Si O O O O O O O Si O O O Si O Si O O Si Si O O Si O Si O O Si Si O O O Si O Si O O Si O Si Hf Hf Hf Hf Hf O O O O Hf O O Hf O Hf Hf Hf O O O O Hf O Hf O O O O O O O O O O O O O O O Hf Hf O Hf O Hf O O O Hf O Hf O O O O Hf O Hf O Hf Hf Hf O O O O O O O O O Hf Tm Tm O O O O O Tm O Tm Tm Tm O O O O Tm O O O Tm Tm Tm O O Tm O Tm O O", "tags": "111011110011111000011110100010110000011011011000010000010010110001100001212121212122212122111222111222212211211212212212111122111111212212212211111111111111111111111111111111", "positions_angstrom": [[1.607, 6.047, 16.746], [2.918, 3.55, 14.32], [2.101, 4.267, 9.819], [6.349, 4.383, 5.606], [6.817, 9.064, 8.988], [7.857, 10.441, 15.846], [2.445, 6.964, 15.705], [7.431, 8.942, 11.732], [3.03, 7.819, 5.959], [0.044, 4.913, 8.337], [0.146, 0.383, 9.68], [7.732, 0.587, 10.279], [1.76, 8.129, 14.8], [7.669, 5.065, 11.25], [3.094, 2.486, 15.446], [4.617, 9.996, 6.127], [5.6, 1.878, 5.613], [1.66, 4.864, 8.393], [2.139, 3.711, 7.361], [0.65, 10.027, 12.182], [9.23, 8.816, 9.888], [6.992, 1.753, 11.138], [2.484, 8.748, 9.312], [7.954, 4.515, 5.871], [7.719, 9.462, 10.245], [3.749, 8.804, 8.308], [10.024, 2.492, 7.292], [2.183, 3.877, 5.74], [6.192, 2.751, 10.008], [4.959, 3.397, 7.686], [10.088, 4.558, 12.014], [8.798, 3.958, 11.244], [3.728, 3.622, 5.31], [8.817, 10.15, 6.007], [9.662, 0.844, 5.275], [1.021, 2.878, 5.145], [1.15, 9.013, 8.305], [3.941, 3.726, 11.375], [6.293, 6.511, 9.14], [2.187, 6.271, 7.798], [3.347, 7.752, 16.834], [2.854, 2.956, 10.472], [5.723, 0.973, 8.085], [2.425, 7.554, 10.37], [2.517, 10.02, 10.409], [6.803, 7.678, 8.158], [1.872, 5.429, 5.331], [10.202, 9.527, 8.789], [5.679, 7.827, 6.988], [4.016, 8.985, 13.256], [5.149, 3.364, 6.058], [10.038, 2.383, 5.664], [9.385, 9.998, 7.508], [8.171, 4.303, 7.486], [5.798, 0.552, 6.503], [3.675, 2.026, 9.428], [9.48, 3.697, 8.234], [8.848, 3.365, 5.124], [8.14, 2.605, 11.918], [4.233, 8.568, 6.793], [10.478, 5.742, 13.095], [9.172, 3.336, 9.761], [7.244, 10.468, 6.123], [8.555, 5.945, 5.354], [9.135, 7.288, 6.073], [1.763, 1.94, 11.176], [5.15, 2.264, 8.826], [8.223, 7.359, 7.432], [0.26, 7.228, 6.251], [1.817, 6.752, 6.286], [8.934, 8.699, 5.272], [1.22, 0.417, 10.885], [1.071, 1.365, 24.439], [5.253, 4.987, 20.687], [3.665, 3.116, 23.354], [2.578, 3.208, 19.612], [8.914, 6.616, 23.331], [9.185, 2.961, 20.97], [2.549, 4.864, 23.059], [6.486, 6.595, 21.249], [7.794, 4.866, 23.047], [5.467, 1.46, 17.444], [5.036, 3.12, 24.828], [7.478, 10.11, 24.864], [6.33, 1.364, 24.451], [9.193, 8.203, 19.226], [3.666, 6.617, 23.352], [8.218, 3.042, 19.04], [8.912, 10.115, 23.33], [2.223, 3.113, 24.876], [9.381, 1.07, 18.968], [7.51, 9.593, 17.234], [3.66, 1.061, 14.884], [6.331, 4.865, 24.448], [10.28, 3.115, 24.806], [1.075, 4.863, 24.441], [4.363, 10.174, 21.053], [3.958, 3.201, 21.224], [1.235, 3.124, 21.117], [5.076, 1.372, 22.869], [5.076, 8.366, 22.868], [7.479, 6.616, 24.862], [2.221, 6.616, 24.868], [6.648, 8.523, 19.515], [7.795, 8.365, 23.044], [10.323, 1.369, 22.85], [1.411, 1.586, 19.078], [1.349, 8.426, 19.028], [10.323, 8.369, 22.851], [1.649, 10.384, 17.08], [1.167, 6.509, 20.72], [6.332, 8.363, 24.446], [0.252, 1.279, 17.278], [7.479, 3.117, 24.864], [1.075, 8.366, 24.439], [6.674, 3.172, 17.73], [3.664, 10.119, 23.351], [5.035, 10.119, 24.823], [8.892, 4.96, 19.301], [2.22, 10.116, 24.872], [0.211, 8.321, 20.67], [9.223, 6.586, 21.26], [5.295, 1.617, 20.752], [6.645, 0.944, 19.279], [10.282, 6.617, 24.806], [5.035, 6.617, 24.828], [6.479, 3.299, 20.511], [5.093, 8.199, 20.81], [9.627, 3.1, 17.491], [0.013, 4.837, 20.691], [3.914, 6.55, 21.213], [0.118, 1.313, 20.766], [8.912, 3.116, 23.331], [7.852, 6.696, 19.782], [2.547, 1.368, 23.056], [10.323, 4.864, 22.853], [1.211, 4.567, 18.961], [2.55, 8.369, 23.058], [5.073, 4.87, 22.868], [9.049, 10.146, 21.115], [10.279, 10.121, 24.805], [7.794, 1.365, 23.053], [4.103, 1.79, 19.137], [8.118, 9.936, 19.236], [3.084, 9.65, 15.672], [5.287, 7.243, 14.207], [6.263, 5.732, 18.934], [3.9, 4.769, 19.015], [4.017, 8.163, 19.166], [3.524, 6.176, 14.78], [6.587, 1.011, 15.775], [5.463, 0.058, 13.821], [9.338, 0.545, 16.094], [5.772, 5.232, 10.654], [9.174, 9.066, 12.863], [2.708, 10.067, 19.039], [5.269, 9.037, 15.402], [7.811, 9.7, 14.407], [1.602, 2.524, 16.248], [5.941, 1.181, 12.178], [2.404, 6.619, 18.863], [4.403, 10.275, 17.515], [1.227, 10.137, 20.908], [5.944, 6.482, 16.174], [5.486, 8.291, 17.366], [3.222, 4.996, 12.915], [5.355, 4.798, 17.26], [4.234, 2.912, 16.594], [10.404, 5.045, 14.553], [0.413, 4.38, 16.38], [1.519, 6.198, 12.694], [2.199, 8.317, 12.366], [4.992, 6.083, 12.444], [9.646, 7.128, 13.03]]}, "structure_after_r2SCAN": {"cell_angstrom": [10.5, 10.5, 30.0], "elements": "O O O O O Si Si O O O O O O O Si O O Si O O O Si Si Si Si O O Si O O O Si O Si O O O O O O O Si O O O Si O Si O O Si Si O O Si O Si O O Si Si O O O Si O Si O O Si O Si Hf Hf Hf Hf Hf O O O O Hf O O Hf O Hf Hf Hf O O O O Hf O Hf O O O O O O O O O O O O O O O Hf Hf O Hf O Hf O O O Hf O Hf O O O O Hf O Hf O Hf Hf Hf O O O O O O O O O Hf Tm Tm O O O O O Tm O Tm Tm Tm O O O O Tm O O O Tm Tm Tm O O Tm O Tm O O", "tags": "111011110011111000011110100010110000011011011000010000010010110001100001212121212122212122111222111222212211211212212212111122111111212212212211111111111111111111111111111111", "positions_angstrom": [[2.017, 6.035, 16.63], [3.217, 3.538, 14.299], [2.111, 4.242, 9.81], [6.349, 4.383, 5.606], [6.806, 9.079, 8.972], [8.393, 10.367, 15.638], [2.834, 6.952, 15.584], [7.309, 9.118, 11.738], [3.03, 7.819, 5.959], [0.044, 4.913, 8.337], [0.173, 0.357, 9.702], [7.792, 0.663, 10.178], [2.141, 8.118, 14.696], [7.777, 5.093, 11.195], [3.578, 2.394, 15.308], [4.617, 9.996, 6.127], [5.6, 1.878, 5.613], [1.66, 4.864, 8.393], [2.139, 3.711, 7.361], [0.839, 9.95, 12.14], [9.204, 8.865, 9.96], [7.039, 1.818, 11.054], [2.489, 8.752, 9.292], [7.954, 4.515, 5.871], [7.666, 9.553, 10.216], [3.749, 8.804, 8.308], [10.024, 2.492, 7.292], [2.183, 3.877, 5.74], [6.244, 2.792, 9.918], [4.959, 3.397, 7.686], [10.204, 4.482, 11.988], [8.88, 3.96, 11.225], [3.728, 3.622, 5.31], [8.817, 10.15, 6.007], [9.662, 0.844, 5.275], [1.021, 2.878, 5.145], [1.15, 9.013, 8.305], [4.006, 3.667, 11.29], [6.325, 6.511, 9.114], [2.187, 6.271, 7.798], [3.846, 7.687, 16.645], [2.877, 2.926, 10.432], [5.723, 0.973, 8.085], [2.414, 7.568, 10.35], [2.607, 10.058, 10.313], [6.803, 7.678, 8.158], [1.872, 5.429, 5.331], [10.202, 9.527, 8.789], [5.679, 7.827, 6.988], [4.358, 8.919, 13.157], [5.149, 3.364, 6.058], [10.038, 2.383, 5.664], [9.385, 9.998, 7.508], [8.171, 4.303, 7.486], [5.798, 0.552, 6.503], [3.672, 1.994, 9.376], [9.48, 3.697, 8.234], [8.848, 3.365, 5.124], [8.154, 2.641, 11.902], [4.233, 8.568, 6.793], [10.631, 5.674, 13.05], [9.216, 3.294, 9.756], [7.244, 10.468, 6.123], [8.555, 5.945, 5.354], [9.135, 7.288, 6.073], [1.803, 1.921, 11.166], [5.146, 2.26, 8.805], [8.223, 7.359, 7.432], [0.26, 7.228, 6.251], [1.817, 6.752, 6.286], [8.934, 8.699, 5.272], [1.311, 0.394, 10.853], [1.665, 1.229, 24.219], [5.818, 4.858, 20.456], [4.26, 2.98, 23.134], [3.128, 3.067, 19.395], [9.508, 6.479, 23.111], [9.756, 2.82, 20.764], [3.143, 4.728, 22.838], [7.061, 6.453, 21.036], [8.388, 4.73, 22.826], [6.001, 1.352, 17.211], [5.63, 2.984, 24.608], [8.072, 9.974, 24.644], [6.924, 1.228, 24.23], [9.749, 8.073, 18.995], [4.26, 6.481, 23.131], [8.769, 2.888, 18.832], [9.506, 9.979, 23.11], [2.817, 2.977, 24.655], [9.951, 0.917, 18.775], [8.063, 9.472, 16.999], [4.131, 1.014, 14.685], [6.925, 4.729, 24.228], [10.875, 2.979, 24.586], [1.669, 4.727, 24.221], [4.943, 10.04, 20.844], [4.519, 3.069, 21.008], [1.804, 3.004, 20.909], [5.67, 1.236, 22.649], [5.67, 8.23, 22.647], [8.074, 6.479, 24.642], [2.815, 6.48, 24.648], [7.214, 8.416, 19.314], [8.389, 8.229, 22.823], [10.917, 1.233, 22.629], [1.98, 1.432, 18.902], [1.912, 8.303, 18.852], [10.918, 8.233, 22.631], [2.19, 10.242, 16.904], [1.718, 6.369, 20.507], [6.926, 8.227, 24.226], [0.807, 1.115, 17.101], [8.073, 2.98, 24.644], [1.669, 8.23, 24.218], [7.228, 3.041, 17.528], [4.258, 9.982, 23.13], [5.629, 9.982, 24.602], [9.426, 4.824, 19.11], [2.814, 9.98, 24.652], [0.761, 8.194, 20.451], [9.785, 6.466, 21.043], [5.861, 1.49, 20.521], [7.217, 0.828, 19.062], [10.876, 6.48, 24.585], [5.629, 6.481, 24.607], [7.029, 3.184, 20.294], [5.66, 8.067, 20.585], [10.164, 2.959, 17.329], [0.571, 4.704, 20.463], [4.481, 6.417, 20.992], [0.692, 1.166, 20.556], [9.506, 2.98, 23.111], [8.416, 6.57, 19.57], [3.142, 1.232, 22.836], [10.917, 4.728, 22.633], [1.757, 4.428, 18.737], [3.144, 8.233, 22.838], [5.668, 4.734, 22.648], [9.614, 9.995, 20.9], [10.873, 9.985, 24.584], [8.388, 1.229, 22.833], [4.655, 1.654, 18.924], [8.678, 9.798, 18.997], [3.655, 9.585, 15.44], [5.667, 7.089, 13.996], [6.801, 5.661, 18.697], [4.455, 4.628, 18.803], [4.587, 8.033, 18.956], [3.843, 6.138, 14.612], [7.12, 0.916, 15.561], [6.075, -0.192, 13.49], [9.867, 0.466, 15.897], [5.859, 5.126, 10.524], [9.376, 8.905, 12.49], [3.281, 9.934, 18.823], [5.824, 8.906, 15.165], [8.335, 9.679, 14.177], [2.146, 2.386, 16.194], [5.948, 1.228, 12.022], [2.967, 6.492, 18.675], [4.971, 10.151, 17.287], [1.79, 10.004, 20.725], [6.378, 6.345, 15.922], [6.038, 8.161, 17.141], [3.338, 4.965, 12.83], [5.902, 4.664, 17.05], [4.762, 2.816, 16.406], [10.685, 4.978, 14.503], [0.952, 4.265, 16.251], [1.632, 6.207, 12.631], [2.474, 8.295, 12.372], [5.076, 6.041, 12.246], [9.678, 6.979, 12.969]]}, "notes_on_the_results": {"known_limit": "Where our DFT code holds a lanthanide's 4f shell in the core, it uses pslibrary's PAW files with an added f projector. That projector was set by agreement with VASP, so a repeat in VASP isn't wholly independent. "}, "run_times": ["melt and quench of 2 cells with the learned potential PET-MAD, 64 runs (174 atoms): 3,238 to 5,021 s each on 4 vCPUs (AMD EPYC).", "r²SCAN relaxation in our DFT code, 128 runs (174 atoms): 156 to 1,093 s each on 16 vCPUs (AMD EPYC, Intel Xeon).", "HSE06 single point in our DFT code, 4 runs (174 atoms): 609 to 1,750 s each on 16 vCPUs (AMD EPYC, Intel Xeon)."]}